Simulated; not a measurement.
{"formula": "BaSr2(BO3)2", "space_group": "C2/m", "property": "electric field gradients and quadrupole couplings", "method": {"name": "r²SCAN", "program": "dft", "known_error": "In our tests on 74 crystals, 83 quadrupole couplings of various elements lay typically 10% from the measured ones, and within 25% four times in five, though small ones can be far off."}, "notes": ["The gradients are for atoms at rest. Vzz is the tensor's principal value of largest size. A coupling is the size of eQVzz/h, for the isotope's tabulated quadrupole moment Q (Stone, IAEA, INDC(NDS)-0833, 2021). A site's number counts its element's sites in the structure's order.", "The remaining notes are on the crystal's structure and ground state.", "The gap in r²SCAN is typically 20 to 30% too narrow, by our tests."], "structure": {"cell": {"a": 9.292, "b": 5.22, "c": 7.217, "beta": 114.18}, "sites": [["Ba", "2a", 0, 0, 0], ["Sr", "4i", 0.1904, 0, 0.6456], ["B", "4i", 0.4721, 0, 0.2817], ["O", "4i", 0.3121, 0, 0.1719], ["O", "8j", 0.057, 0.2728, 0.3331]], "relaxed_in": "r²SCAN", "starting_structure": "a calculated one from the Open Quantum Materials Database"}, "values": {"sites": {"Ba": {"Vzz_1e21_V_per_m2": -26.3, "asymmetry": 0.46, "isotope": "137Ba", "quadrupole_coupling_size_MHz": 150, "highest_NQR_line_MHz": 77.6}, "Sr": {"Vzz_1e21_V_per_m2": 6.28, "asymmetry": 0.02, "isotope": "87Sr", "quadrupole_coupling_size_MHz": 46.3, "highest_NQR_line_MHz": 7.72}, "B": {"Vzz_1e21_V_per_m2": 2.66, "asymmetry": 0.15, "Vzz_axis": "at 89° to its shortest bond (to O)", "isotope": "11B", "quadrupole_coupling_size_MHz": 2.61, "highest_NQR_line_MHz": 1.31}, "O1": {"Vzz_1e21_V_per_m2": -5.37, "asymmetry": 0.28, "isotope": "17O", "quadrupole_coupling_size_MHz": 3.33, "highest_NQR_line_MHz": 0.983}, "O2": {"Vzz_1e21_V_per_m2": -5.32, "asymmetry": 0.75, "isotope": "17O", "quadrupole_coupling_size_MHz": 3.29, "highest_NQR_line_MHz": 0.908}}}, "ground_state": {"method": "r²SCAN", "program": "dft", "energy_above_hull_meV_per_atom": 84, "magnetic_order": "none"}, "notes_on_the_results": {"notes": ["By Löwdin's projections, B's p orbital along the axis of Vzz holds 0.56 electrons, and the two across it 0.65 each on average. These counts move charge from anions to cations, so they compare only between sites with like neighbours, and to about 0.03 electron. In our tests an imbalance of under 0.2 electron followed the gradient poorly."]}, "run_times": {"this_property": ["r²SCAN single point with electric field gradients (11 atoms, 240 k-points): 13 s on 4 vCPUs (AMD EPYC).", "r²SCAN single point (11 atoms, 240 k-points): 18 s on 4 vCPUs (AMD EPYC).", "Together these used 2.1 vCPU-minutes."]}}